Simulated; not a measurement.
{"formula": "AuInO2", "space_group": "P6_3/mmc", "property": "orbital make-up of the electronic states", "method": {"name": "r²SCAN, with Löwdin's projections of the states", "program": "our DFT code", "known_error": "In our tests on 61 crystals, our DFT code and VASP agreed within 0.05 eV on a centre and 1 point on a share nine times in ten, but another choice of orbitals often changes a share by 10 to 60% of itself, and typically moves a centre by 0.1 eV, or by 0.3 for an early metal's d and 0.7 for a metal's p."}, "notes": ["Our DFT code projects the states on free atoms' orbitals, made orthogonal by Löwdin's method, and our own script averages over energy, so counts and shares are approximate.", "A shell's centre is the mean energy of the middle 80% of its filled states, over all its element's atoms, and its marks are the means around their 10% and 90% points. Its count includes its share of the bonds, so a formally empty shell has one too.", "What a shell has below the lowest energy that is counted, as in the 2s bands of N, O and F, is left out, so its count can be short.", "Energies are from the valence-band top, and states are counted down to −12 eV, or −17 for In 5s. A shell may have gaps between its marks, so its centre is a mean and needn't be a level. Weight in a distant band can pull a mark far out, and the centre too.", "The shares of the highest filled and the lowest empty state are means over any states that are degenerate with them. Those within 0.3 eV can differ, since a flatter band nearby can outweigh that state.", "The rest of the states lies in shells that aren't named, such as most elements' outer s, or in no orbital, as between the atoms. Most metals' empty p shells aren't projected on, so their neighbours' counts and shares take in part of that weight.", "These states are calculated without spin–orbit coupling, which would split Au 5d and In 5p.", "The remaining notes are on the crystal's structure and ground state.", "The gap of an oxide of Zn, Cd, In or tetravalent Sn in r²SCAN is often half the real one."], "values": {"filled_shells": {"Au 5d": {"electrons_per_atom": 9.5, "centre_eV": -2.6, "lower_mark_eV": -5.0, "upper_mark_eV": -1.1}, "In 5s": {"electrons_per_atom": 0.5, "centre_eV": -6.64, "lower_mark_eV": -7.4, "upper_mark_eV": -3.5}, "In 5p": {"electrons_per_atom": 0.7, "centre_eV": -4.92, "lower_mark_eV": -6.7, "upper_mark_eV": -2.3}, "O 2p": {"electrons_per_atom": 4.9, "centre_eV": -4.41, "lower_mark_eV": -6.9, "upper_mark_eV": -1.8}}, "shares_within_0.3_eV_of_the_valence_band_top_percent": {"Au 5d": 61, "O 2p": 17, "the rest": 22}, "shares_within_0.3_eV_of_the_conduction_band_bottom_percent": {"In 5s": 35, "Au 5d": 23, "O 2p": 4, "In 5p": 2, "the rest": 36}, "shares_of_the_highest_filled_state_percent": {"Au 5d": 62, "O 2p": 18, "the rest": 21}, "shares_of_the_lowest_empty_state_percent": {"In 5s": 37, "Au 5d": 26, "the rest": 37}}, "structure": {"cell": {"a": 3.319, "c": 12.365}, "sites": [["Au", "2c", "1/3", "2/3", 0.25], ["In", "2a", 0, 0, 0], ["O", "4f", "1/3", "2/3", 0.0842]], "relaxed_in": "r²SCAN", "starting_structure": "a calculated one from the Materials Project"}, "ground_state": {"method": "r²SCAN", "program": "our DFT code", "energy_above_hull_meV_per_atom": 26, "magnetic_order": "none"}, "run_times": {"this_property": ["Our DFT code, r²SCAN single point with density of states (8 atoms, 300 k-points, 1,805-point k-mesh for the density of states): 12 s on 4 vCPUs (AMD EPYC)."]}}